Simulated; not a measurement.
{"formula": "NiZrSnSe3", "space_group": "Cmcm", "property": "one free layer's structure and bands, and the energy to peel it off the crystal", "method": {"name": "r²SCAN+rVV10", "program": "dft", "known_error": "In our tests its exfoliation energies lay within the wide scatter of measurements for three crystals and 35% under the one measurement for a fourth, and of gapless layers only graphene has been compared, whose work function it put 0.3 eV too low."}, "notes": ["The layer's values leave out spin–orbit coupling.", "The layer was relaxed with about 14 Å of vacuum between its images, keeping its symmetry, and wasn't tested for distortions or unstable vibrations. Its cell is converged to about 0.3% by its stress, with any steps made between relaxations in fixed cells.", "The space group and the ground state are the bulk crystal's, as are the sizes of the errors in the later notes, though their warnings about the method hold for the layer too."], "caution": "Some of these results are doubtful; see the notes after them.", "values": {"exfoliation_energy_meV_per_Å2": 25.4, "exfoliation_energy_meV_per_atom": 80, "layer_band_gap_eV": 0.0, "layer_states_at_fermi_level_per_eV_per_atom": 0.12, "layer_band_overlap_eV": 0.04, "layer_work_function_eV": 4.36, "layer_magnetic_order": "none", "layer_thickness_between_outermost_nuclei_Å": 5.57, "layer_strain_when_freed_percent": {"least": -0.5, "greatest": -0.1}, "layer_spacing_in_the_crystal_Å": 6.99, "shortest_contact_between_layers_Å": 3.7}, "structure": {"free_layer": {"layer_group_in_its_standard_setting": "pmma", "cell": {"a": 3.716, "b": 10.118, "gamma": 90.0}, "columns": ["element", "x", "y", "height_Å"], "atoms": [["Ni", 0.0, 0.75, -0.863], ["Ni", 0.0, 0.25, 0.863], ["Zr", 0.5, 0.0, 0.0], ["Zr", 0.5, 0.5, 0.0], ["Sn", 0.5, 0.75, -2.787], ["Sn", 0.5, 0.25, 2.787], ["Se", 0.0, 0.5368, -1.947], ["Se", 0.0, 0.9632, -1.947], ["Se", 0.5, 0.25, -0.775], ["Se", 0.5, 0.75, 0.775], ["Se", 0.0, 0.0368, 1.947], ["Se", 0.0, 0.4632, 1.947]], "relaxed_in": "r²SCAN+rVV10"}, "bulk_crystal": {"cell": {"a": 3.736, "b": 13.976, "c": 10.132}, "sites": [["Ni", "4c", 0, 0.4416, 0.25], ["Zr", "4a", 0, 0, 0], ["Sn", "4c", 0, 0.7992, 0.25], ["Se", "4c", 0, 0.0584, 0.25], ["Se", "8f", 0, 0.3624, 0.039]], "relaxed_in": "r²SCAN+rVV10", "starting_structure": "a calculated one from the Alexandria database"}}, "ground_state": {"method": "r²SCAN+rVV10", "program": "dft", "energy_above_hull_meV_per_atom": 89, "magnetic_order": "none"}, "notes_on_the_results": {"notes": ["The layer's bands overlap only slightly, and the method makes gaps too narrow, so the real layer may have one.", "The shortest contact between the crystal's layers is Sn–Se, which may be partly a chemical bond, unlike those in the van der Waals crystals of our tests.", "The remaining notes are on the crystal's structure and ground state.", "The ground state's bands, in r²SCAN+rVV10, touch or overlap only slightly, and that functional can close a real gap."]}, "run_times": {"this_property": ["r²SCAN+rVV10 single point, 7 runs (12 atoms): from 27 s (90 k-points, cell with vacuum) to 66 s (900 k-points) on 16 vCPUs (Intel Xeon), summing to 5.5 min.", "r²SCAN+rVV10 relaxation in a fixed cell, 4 runs (12 atoms, 90 k-points, cell with vacuum, 5 steps): 27 to 63 s each on 16 vCPUs (Intel Xeon), summing to 3.4 min.", "r²SCAN+rVV10 single point with band energies, 3 runs (12 atoms, 90 k-points, cell with vacuum): from 49 s (bands at 45 k-points) to 71 s (bands at 35 k-points) on 16 vCPUs, summing to 2.9 min.", "Together these used 3.1 vCPU-hours."]}}